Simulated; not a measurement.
{"series": "A molecule breaks one of a surface atom's bonds (the etchant: Br₂; the proton's relay: none; the surface: Ge(100)-(2×1), with one Br on each dimer atom; the site: 1; the atom's end groups at first: Br; the kind of bond: one to the solid; the earlier steps' gas: Br₂)", "what_changes": "the number of earlier steps on that atom, and where an atom has unlike bonds the one that breaks", "about": "These values are gathered from the members' own records, and the series may have further members that aren't given here. A pair of members is compared in the methods that have both. The methods disagree on it if two put it in opposite orders, each by more than any stated margin, and it's otherwise too close to tell if one is within that margin. Signs are counted likewise. A percentage is null where the mean size is within the margin. Agreement between methods doesn't show that they're right.", "quantities": [{"quantity": "the adsorption energy, in eV", "methods_and_checks": [{"for": ["0, (*Ge)₂(*GeBr)GeBr, bond to *Ge (a back bond)", "2, (*Ge)GeBr₃, bond to *Ge (a back bond)"], "about": "Plane-wave PAW DFT on slabs in VASP 6.6.1, with no zero-point terms. A learned potential proposed the structures, r²SCAN+rVV10 converged them, and any other method is a single point on those. Where 17 saddles from the same search were set against experiments, mostly for small molecules on silicon and metals, r²SCAN+rVV10's energy from the gas was off by 0.38 eV on average (70% of their mean size), and too low in 16. Against seven measured activation energies of eliminations from silanes, halodisilanes and germanes in the gas, r²SCAN+rVV10 with zero-point terms was off by 0.18 eV on average (8%), and missed our mark on the changes between like reactions (0.28 eV off, or about 100% of their mean size). On those molecules ωB97M-V (7%) and CCSD(T) (5%) met our marks. The highest step of one atom's removal didn't predict the measured activation energies of eight whole etches of Si and SiO₂, and missed our mark. Three of those, all by halogens or their atoms, had a stage for which no path to a stable product was found, and the other five were off by 0.8 eV on average (about 80%). These checks, and any counts of repeated searches, are from calculations in our DFT code, another code. The quickest 26 of 28 steps that were searched afresh in both codes had the same sort of outcome, though in one a search found only a part of the path. Their r²SCAN+rVV10 barriers and other energies differed by a mean 0.018 eV (under 2%), and by at most 0.05 eV but for two reaction energies (0.13 and 0.28 eV), whose searches probably found different products. The other 2 weren't compared. RPBE has no dispersion term, so can put a state that dispersion binds, as it does a large adsorbed molecule, far too high. The methods' agreement is therefore also counted without it."}, {"for": ["0, (*Ge)₂(*GeBr)GeBr, bond to *GeBr (a dimer bond)"], "about": "Plane-wave PAW DFT on slabs in VASP 6.6.1, with no zero-point terms. A learned potential proposed the structures, r²SCAN+rVV10 converged them, and any other method is a single point on those. Where 17 saddles from the same search were set against experiments, mostly for small molecules on silicon and metals, r²SCAN+rVV10's energy from the gas was off by 0.38 eV on average (70% of their mean size), and too low in 16. Against seven measured activation energies of eliminations from silanes, halodisilanes and germanes in the gas, r²SCAN+rVV10 with zero-point terms was off by 0.18 eV on average (8%), and missed our mark on the changes between like reactions (0.28 eV off, or about 100% of their mean size). On those molecules ωB97M-V (7%) and CCSD(T) (5%) met our marks. The highest step of one atom's removal didn't predict the measured activation energies of eight whole etches of Si and SiO₂, and missed our mark. Three of those, all by halogens or their atoms, had a stage for which no path to a stable product was found, and the other five were off by 0.8 eV on average (about 80%). These checks, and any counts of repeated searches, are from calculations in our DFT code, another code. The quickest 26 of 28 steps that were searched afresh in both codes had the same sort of outcome, though in one a search found only a part of the path. Their r²SCAN+rVV10 barriers and other energies differed by a mean 0.018 eV (under 2%), and by at most 0.05 eV but for two reaction energies (0.13 and 0.28 eV), whose searches probably found different products. The other 2 weren't compared. RPBE has no dispersion term, so can put a state that dispersion binds, as it does a large adsorbed molecule, far too high. The methods' agreement is therefore also counted without it. A value “on a cluster” is a hybrid's on the slab, corrected to the named method on a cluster that is cut from it, and so isn't independent of that hybrid's."}], "members": [{"member": "0, (*Ge)₂(*GeBr)GeBr, bond to *Ge (a back bond)", "note": "Its own record lists a doubt. A search for the etchant's first reaction there has a record of its own.", "r²SCAN+rVV10": -0.23, "HSE06-D3(BJ)": -0.27, "rev-vdW-DF2": -0.22, "RPBE": 0.13}, {"member": "0, (*Ge)₂(*GeBr)GeBr, bond to *GeBr (a dimer bond)", "note": "Its own record lists a doubt.", "r²SCAN+rVV10": -0.26, "HSE06-D3(BJ)": -0.3, "rev-vdW-DF2": -0.27, "RPBE": 0.12, "ωB97M-V on a cluster": -0.22}, {"member": "2, (*Ge)GeBr₃, bond to *Ge (a back bond)", "note": "Its own record lists a doubt. Earlier steps left its group in a pit, and the value includes the relief of any strain there. Its layer is crowded, and the value includes that strain or its relief.", "r²SCAN+rVV10": -0.43, "HSE06-D3(BJ)": -0.45, "rev-vdW-DF2": -0.47, "RPBE": 0.06}], "agreement": {"margin": 0.03, "all methods but RPBE and ωB97M-V on a cluster": {"on_each_member's_sign": {"agree": 3, "disagree": 0}, "on_each_pair's_order": {"agree": 2, "disagree": 0, "too_close_to_tell": 1}}, "all methods": {"on_each_member's_sign": {"agree": 0, "disagree": 3}, "on_each_pair's_order": {"agree": 2, "disagree": 0, "too_close_to_tell": 1}}, "HSE06-D3(BJ) against r²SCAN+rVV10": {"on_each_member's_sign": {"agree": 3, "disagree": 0}, "on_each_pair's_order": {"agree": 2, "disagree": 0, "too_close_to_tell": 1}, "mean_difference": -0.0333, "mean_absolute_difference_as_percent_of_the_mean_size": 10.9, "mean_absolute_difference_in_changes_between_members_as_percent_of_their_mean_size": 10.0}, "rev-vdW-DF2 against r²SCAN+rVV10": {"on_each_member's_sign": {"agree": 3, "disagree": 0}, "on_each_pair's_order": {"agree": 2, "disagree": 0, "too_close_to_tell": 1}, "mean_difference": -0.0133, "mean_absolute_difference_as_percent_of_the_mean_size": 6.5, "mean_absolute_difference_in_changes_between_members_as_percent_of_their_mean_size": 25.0}, "RPBE against r²SCAN+rVV10": {"on_each_member's_sign": {"agree": 0, "disagree": 3}, "on_each_pair's_order": {"agree": 2, "disagree": 0, "too_close_to_tell": 1}, "mean_difference": 0.41, "mean_absolute_difference_as_percent_of_the_mean_size": 133.7, "mean_absolute_difference_in_changes_between_members_as_percent_of_their_mean_size": 65.0}}}, {"quantity": "the reaction energy, in eV", "methods_and_checks": [{"for": ["0, (*Ge)₂(*GeBr)GeBr, bond to *Ge (a back bond)", "2, (*Ge)GeBr₃, bond to *Ge (a back bond)"], "about": "Plane-wave PAW DFT on slabs in VASP 6.6.1, with no zero-point terms. A learned potential proposed the structures, r²SCAN+rVV10 converged them, and any other method is a single point on those. Where 17 saddles from the same search were set against experiments, mostly for small molecules on silicon and metals, r²SCAN+rVV10's energy from the gas was off by 0.38 eV on average (70% of their mean size), and too low in 16. Against seven measured activation energies of eliminations from silanes, halodisilanes and germanes in the gas, r²SCAN+rVV10 with zero-point terms was off by 0.18 eV on average (8%), and missed our mark on the changes between like reactions (0.28 eV off, or about 100% of their mean size). On those molecules ωB97M-V (7%) and CCSD(T) (5%) met our marks. The highest step of one atom's removal didn't predict the measured activation energies of eight whole etches of Si and SiO₂, and missed our mark. Three of those, all by halogens or their atoms, had a stage for which no path to a stable product was found, and the other five were off by 0.8 eV on average (about 80%). These checks, and any counts of repeated searches, are from calculations in our DFT code, another code. The quickest 26 of 28 steps that were searched afresh in both codes had the same sort of outcome, though in one a search found only a part of the path. Their r²SCAN+rVV10 barriers and other energies differed by a mean 0.018 eV (under 2%), and by at most 0.05 eV but for two reaction energies (0.13 and 0.28 eV), whose searches probably found different products. The other 2 weren't compared. RPBE has no dispersion term, so can put a state that dispersion binds, as it does a large adsorbed molecule, far too high. The methods' agreement is therefore also counted without it."}, {"for": ["0, (*Ge)₂(*GeBr)GeBr, bond to *GeBr (a dimer bond)"], "about": "Plane-wave PAW DFT on slabs in VASP 6.6.1, with no zero-point terms. A learned potential proposed the structures, r²SCAN+rVV10 converged them, and any other method is a single point on those. Where 17 saddles from the same search were set against experiments, mostly for small molecules on silicon and metals, r²SCAN+rVV10's energy from the gas was off by 0.38 eV on average (70% of their mean size), and too low in 16. Against seven measured activation energies of eliminations from silanes, halodisilanes and germanes in the gas, r²SCAN+rVV10 with zero-point terms was off by 0.18 eV on average (8%), and missed our mark on the changes between like reactions (0.28 eV off, or about 100% of their mean size). On those molecules ωB97M-V (7%) and CCSD(T) (5%) met our marks. The highest step of one atom's removal didn't predict the measured activation energies of eight whole etches of Si and SiO₂, and missed our mark. Three of those, all by halogens or their atoms, had a stage for which no path to a stable product was found, and the other five were off by 0.8 eV on average (about 80%). These checks, and any counts of repeated searches, are from calculations in our DFT code, another code. The quickest 26 of 28 steps that were searched afresh in both codes had the same sort of outcome, though in one a search found only a part of the path. Their r²SCAN+rVV10 barriers and other energies differed by a mean 0.018 eV (under 2%), and by at most 0.05 eV but for two reaction energies (0.13 and 0.28 eV), whose searches probably found different products. The other 2 weren't compared. RPBE has no dispersion term, so can put a state that dispersion binds, as it does a large adsorbed molecule, far too high. The methods' agreement is therefore also counted without it. A value “on a cluster” is a hybrid's on the slab, corrected to the named method on a cluster that is cut from it, and so isn't independent of that hybrid's."}], "members": [{"member": "0, (*Ge)₂(*GeBr)GeBr, bond to *Ge (a back bond)", "note": "Its own record lists a doubt. A search for the etchant's first reaction there has a record of its own.", "r²SCAN+rVV10": -0.52, "HSE06-D3(BJ)": -0.54, "rev-vdW-DF2": -0.63, "RPBE": 1.04}, {"member": "0, (*Ge)₂(*GeBr)GeBr, bond to *GeBr (a dimer bond)", "note": "Its own record lists a doubt.", "r²SCAN+rVV10": -0.5, "HSE06-D3(BJ)": -0.55, "rev-vdW-DF2": -0.63, "RPBE": 1.1, "ωB97M-V on a cluster": -0.45}, {"member": "2, (*Ge)GeBr₃, bond to *Ge (a back bond)", "note": "Its own record lists a doubt. Earlier steps left its group in a pit, and the value includes the relief of any strain there. Its layer is crowded, and the value includes that strain or its relief.", "r²SCAN+rVV10": -2.97, "HSE06-D3(BJ)": -2.62, "rev-vdW-DF2": -2.59, "RPBE": -4.08}], "agreement": {"margin": 0.03, "all methods but RPBE and ωB97M-V on a cluster": {"on_each_member's_sign": {"agree": 3, "disagree": 0}, "on_each_pair's_order": {"agree": 2, "disagree": 0, "too_close_to_tell": 1}}, "all methods": {"on_each_member's_sign": {"agree": 1, "disagree": 2}, "on_each_pair's_order": {"agree": 2, "disagree": 0, "too_close_to_tell": 1}}, "HSE06-D3(BJ) against r²SCAN+rVV10": {"on_each_member's_sign": {"agree": 3, "disagree": 0}, "on_each_pair's_order": {"agree": 2, "disagree": 0, "too_close_to_tell": 1}, "mean_difference": 0.0933, "mean_absolute_difference_as_percent_of_the_mean_size": 10.5, "mean_absolute_difference_in_changes_between_members_as_percent_of_their_mean_size": 16.2}, "rev-vdW-DF2 against r²SCAN+rVV10": {"on_each_member's_sign": {"agree": 3, "disagree": 0}, "on_each_pair's_order": {"agree": 2, "disagree": 0, "too_close_to_tell": 1}, "mean_difference": 0.0467, "mean_absolute_difference_as_percent_of_the_mean_size": 15.5, "mean_absolute_difference_in_changes_between_members_as_percent_of_their_mean_size": 20.6}, "RPBE against r²SCAN+rVV10": {"on_each_member's_sign": {"agree": 1, "disagree": 2}, "on_each_pair's_order": {"agree": 2, "disagree": 0, "too_close_to_tell": 1}, "mean_difference": 0.683, "mean_absolute_difference_as_percent_of_the_mean_size": 107.0, "mean_absolute_difference_in_changes_between_members_as_percent_of_their_mean_size": 109.7}}}]}